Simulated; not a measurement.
{"material": "amorphous Dy₀.₆Si₀.₄O₁.₂₄N₀.₃₁ on GaN", "family": "amorphous insulators on GaN and silicon carbide", "design": {"channel": "GaN", "host": "Dy", "guest": "Si", "share": 0.4, "nitrogen": 0.2}, "what": "band alignment of amorphous Dy₀.₆Si₀.₄O₁.₂₄N₀.₃₁ on GaN(0001)", "method": "The line-up is the mean of 10 stacks in r²SCAN, and the insulator's edges are the median of 6 vibrating cells in dielectric-dependent PBE0. All were quenched with the learned potential PET-MAD. The channel's edges are HSE06's, with spin–orbit coupling. The code is our DFT code, but for the channel's lattice and spin–orbit shift and the permittivity, which are VASP's. The interfaces are abrupt, with no interlayer. A stack has a gap if r²SCAN gives it over 0.3 eV at its one k-point. The others are averaged in, and the barriers are unsound if they are the majority. The optical permittivity is from r²SCAN in VASP.", "check_against_measurements": {"summary": "Barriers for holes were compared with 18 photoemission values from three groups, mostly of simple oxides on GaN. A change of insulator within one group's values was 0.63 eV off, against 1.03 eV for predicting no change, but among the metal oxides alone it was hardly better than predicting no change. Barriers for electrons failed the same check (1.6 eV off, no better than no change), and oxynitrides, the interface's own dipole and the other properties are unchecked.", "properties": {"barrier for holes": {"bar": "missed, with an error in a change of 0.63 eV, where 0.5 was allowed and predicting no change gives 1.03", "least_change_taken_as_resolved": "0.65 eV"}}, "failed": {"barrier for electrons": "an error in a change of 1.63 eV, against a bar of 0.50 and 1.60 for predicting no change"}}, "known_limit": "Against 12 measured cases on GaN and SiC, ten of this method's conduction edges were within about 0.8 eV, as often high as low. MgO's was about 3 eV too low, and that of an oxide of Al and Ti 1.5 eV too high. So a change in the barrier for electrons between insulators was no better than predicting none. Where our DFT code holds a lanthanide's 4f shell in the core, it uses pslibrary's PAW files with an added f projector. That projector was set by agreement with VASP, so a repeat in VASP isn't wholly independent.", "caveats": ["The learned potential treated Dy as Y. DFT has Dy with its 4f shell in the core, so the edges leave out any 4f levels.", "By our own rule, a cell is partly crystallised if its cations' strongest Bragg peak is over half a perfect crystal's. Glassy ones have 0.15 to 0.4 of it, and some lie between.", "The hybrid's gaps of these glasses can miss those of real films by about 2 eV either way. Silica's is 9.9 eV against a measured 8.9 (Afanas'ev and Stesmans, 2000), and MgO's barriers on GaN are 2.3 eV for holes and 0.1 for electrons, against a measured 1.2 and 2.8 (Supardan and colleagues, 2019)."], "percent_of_stacks_with_a_gap": 90.0, "channel_gap_ev": 3.154, "values": {"electron_barrier_ev": 1.945, "hole_barrier_ev": 0.25, "insulator_gap_ev": 5.349, "density_g_cm3": 6.321, "optical_permittivity": 3.589}, "standard_errors_of_sampling": {"electron_barrier_ev": 0.192, "hole_barrier_ev": 0.185, "insulator_gap_ev": 0.231, "density_g_cm3": 0.067, "optical_permittivity": 0.041}, "partly_crystallised_but_counted_with_the_rest": {"stacks": "0 of 10", "cells_of_the_glass": "0 of 6"}, "definitions": "The barrier for holes is the channel's valence edge less the insulator's, and that for electrons is the insulator's conduction edge less the channel's. By our own rule, the glass's valence edge passes over one filled level for every 20 anions, which in oxides usually puts it 0.2 to 0.7 eV under the highest, and with nitrogen can put it further. Its conduction edge passes over up to as many empty levels that are spread over fewer than ten atoms.", "run_times": ["r²SCAN and HSE06 on the channel's crystal in our DFT code (4 atoms): 11 s on 16 vCPUs (Intel Xeon).", "melt, quench and vibrations of the glass with PET-MAD, 6 runs (107 atoms): 843 to 2,946 s each on 4 vCPUs (AMD EPYC, Intel Xeon).", "r²SCAN relaxation of the glass in our DFT code, 6 runs (107 atoms): 117 to 665 s each on 16 vCPUs (AMD EPYC, Intel Xeon).", "levels of the glass in our DFT code, once with HSE06 and twice with dielectric-dependent PBE0, 6 runs (107 atoms): 347 to 951 s each on 16 vCPUs (Intel Xeon).", "melt and quench of the insulator on the channel with PET-MAD, 10 runs (291 atoms): 682 to 3,640 s each on 16 vCPUs (AMD EPYC, Intel Xeon).", "r²SCAN relaxation of the stack in our DFT code, 10 runs (381 atoms): 353 to 1,238 s each on 16 vCPUs (AMD EPYC, Intel Xeon)."]}